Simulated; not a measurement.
{"formula": "CsNaHgSe2", "space_group": "Cmme", "property": "Bader charges", "method": {"name": "r²SCAN+rVV10, with Bader's analysis of the density", "program": "our DFT code", "known_error": "In our tests on over 100 crystals, our DFT code's and VASP's mean charges of an element differed by 0.01 e in the median, and by about 0.3 e at most, in perchlorates, where our DFT code's match a calculation with all the electrons."}, "notes": ["A Bader charge is not an oxidation state: in a salt it's usually smaller, and in an alloy it also counts how the atoms share the space.", "Our own script averages the atoms' charges, and gives any maximum of the density on a bond between two like atoms of a non-metal or metalloid to those atoms.", "The values leave out spin–orbit coupling.", "The remaining notes are on the crystal's structure and ground state.", "The gap in r²SCAN+rVV10 is typically 20 to 30% too narrow, by our tests."], "values": {"mean_charges_e": {"Cs": 0.81, "Na": 0.83, "Hg": 0.21, "Se": -0.92}, "mean_basin_volumes_Å3": {"Cs": 39.6, "Na": 10.0, "Hg": 29.6, "Se": 41.4}}, "structure": {"cell": {"a": 6.649, "b": 15.11, "c": 6.452}, "sites": [["Cs", "4g", 0, 0.25, 0.2643], ["Na", "4a", 0.25, 0, 0], ["Hg", "4d", 0, 0, 0.5], ["Se", "8m", 0, 0.1183, 0.7595]], "relaxed_in": "r²SCAN+rVV10", "starting_structure": "a calculated one from the Alexandria database"}, "ground_state": {"method": "r²SCAN+rVV10", "program": "our DFT code", "energy_above_hull_meV_per_atom": 0, "magnetic_order": "none"}, "run_times": {"this_property": ["Our DFT code, r²SCAN+rVV10 single point with Bader charges (10 atoms, 120 k-points): 23 s on 4 vCPUs (AMD EPYC)."]}}